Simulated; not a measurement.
{"material": "amorphous Ga₀.₈Nb₀.₂O₁.₇ on GaN", "family": "amorphous insulators on GaN and silicon carbide", "design": {"channel": "GaN", "host": "Ga", "guest": "Nb", "share": 0.2, "nitrogen": 0}, "what": "one periodic stack of amorphous Ga₀.₈Nb₀.₂O₁.₇ and GaN(0001), with two interfaces", "formula": "Ga157Nb9H18N120O87", "method": "Quenched from the melt with the learned potential PET-MAD, and partly relaxed in r²SCAN with the channel's inner planes held. The barriers use this stack's line-up, HSE06 edges for the channel, and dielectric-dependent PBE0 edges for the vibrating glass. The channel is two mirrored halves, whose backs are capped with hydrogen and face each other across a gap.", "check_against_measurements": {"summary": "Barriers for holes were compared with 18 photoemission values from three groups, mostly of simple oxides on GaN. A change of insulator within one group's values was 0.63 eV off, against 1.03 eV for predicting no change, but among the metal oxides alone it was hardly better than predicting no change. Barriers for electrons failed the same check (1.6 eV off, no better than no change), and oxynitrides, the interface's own dipole and the other properties are unchecked.", "properties": {"barrier for holes": {"bar": "missed, with an error in a change of 0.63 eV, where 0.5 was allowed and predicting no change gives 1.03", "least_change_taken_as_resolved": "0.65 eV"}}, "failed": {"barrier for electrons": "an error in a change of 1.63 eV, against a bar of 0.50 and 1.60 for predicting no change"}}, "known_limit": "Against 12 measured cases on GaN and SiC, ten of this method's conduction edges were within about 0.8 eV, as often high as low. MgO's was about 3 eV too low, and that of an oxide of Al and Ti 1.5 eV too high. So a change in the barrier for electrons between insulators was no better than predicting none.", "caveats": ["By our own rule, a cell is partly crystallised if its cations' strongest Bragg peak is over half a perfect crystal's. Glassy ones have 0.15 to 0.4 of it, and some lie between.", "The hybrid's gaps of these glasses can miss those of real films by about 2 eV either way. Silica's is 9.9 eV against a measured 8.9 (Afanas'ev and Stesmans, 2000), and MgO's barriers on GaN are 2.3 eV for holes and 0.1 for electrons, against a measured 1.2 and 2.8 (Supardan and colleagues, 2019)."], "against_photoemission": "This very pair wasn't compared. In the check's Ga₂O₃ on GaN, the insulator's conduction edge over the channel's valence edge is 0.38 eV below one group's measured value, and the barrier for holes is within 0.1 eV of one group's measured value. This design may miss by another amount.", "quench_ps": 13.8, "partly_crystallised": false, "strongest_bragg_peak_of_the_cations": 0.206, "barriers_ev": {"electrons": 0.934, "holes": 1.318}, "r2scan_gap_at_one_k_point_ev": 2.239, "largest_force_left_ev_angstrom": 0.077, "structure_from_learned_potential": {"lattice_angstrom": [[9.567, 5.524, 0.0], [-9.567, 5.524, 0.0], [0.0, 0.0, 47.019]], "sites_fractional": [["Ga", 0.0019, 0.5029, 0.5968], ["Ga", 0.1744, 0.8343, 0.5967], ["Ga", 0.0072, 0.0019, 0.5963], ["Ga", 0.1663, 0.3326, 0.5982], ["Ga", 0.3342, 0.6664, 0.5972], ["Ga", 0.3385, 0.1701, 0.596], ["Ga", 0.5041, 0.5005, 0.595], ["Ga", 0.6665, 0.8359, 0.5982], ["Ga", 0.5045, 0.005, 0.5954], ["Ga", 0.6697, 0.337, 0.595], ["Ga", 0.841, 0.6733, 0.5976], ["Ga", 0.8376, 0.1717, 0.597], ["N", 0.1697, 0.6666, 0.583], ["N", 0.3366, 0.0028, 0.5829], ["N", 0.1709, 0.1712, 0.5829], ["N", 0.3336, 0.4989, 0.5838], ["N", 0.4991, 0.8347, 0.5831], ["N", 0.5037, 0.3352, 0.5818], ["N", 0.6726, 0.6711, 0.5836], ["N", 0.8368, 0.0024, 0.5848], ["N", 0.6726, 0.1713, 0.582], ["N", 0.8367, 0.5048, 0.583], ["N", 0.0068, 0.8353, 0.5828], ["N", 0.0041, 0.3368, 0.5833], ["Ga", 0.1672, 0.6666, 0.5416], ["Ga", 0.3334, 0.0002, 0.5415], ["Ga", 0.1672, 0.1677, 0.5417], ["Ga", 0.3326, 0.4995, 0.5419], ["Ga", 0.4997, 0.8332, 0.5417], ["Ga", 0.5003, 0.3334, 0.5409], ["Ga", 0.6682, 0.6678, 0.542], ["Ga", 0.8335, 0.0001, 0.5423], ["Ga", 0.6678, 0.1674, 0.5411], ["Ga", 0.8341, 0.5012, 0.5416], ["Ga", 0.0007, 0.8332, 0.5416], ["Ga", 0.0008, 0.3338, 0.5418], ["N", 0.0, 0.5, 0.5279], ["N", 0.1667, 0.8333, 0.5279], ["N", 0.0, 0.0, 0.5279], ["N", 0.1667, 0.3333, 0.5279], ["N", 0.3333, 0.6667, 0.5279], ["N", 0.3333, 0.1667, 0.5279], ["N", 0.5, 0.5, 0.5279], ["N", 0.6667, 0.8333, 0.5279], ["N", 0.5, 0.0, 0.5279], ["N", 0.6667, 0.3333, 0.5279], ["N", 0.8333, 0.6667, 0.5279], ["N", 0.8333, 0.1667, 0.5279], ["Ga", 0.0, 0.5, 0.4863], ["Ga", 0.1667, 0.8333, 0.4863], ["Ga", 0.0, 0.0, 0.4863], ["Ga", 0.1667, 0.3333, 0.4863], ["Ga", 0.3333, 0.6667, 0.4863], ["Ga", 0.3333, 0.1667, 0.4863], ["Ga", 0.5, 0.5, 0.4863], ["Ga", 0.6667, 0.8333, 0.4863], ["Ga", 0.5, 0.0, 0.4863], ["Ga", 0.6667, 0.3333, 0.4863], ["Ga", 0.8333, 0.6667, 0.4863], ["Ga", 0.8333, 0.1667, 0.4863], ["N", 0.1667, 0.6667, 0.4726], ["N", 0.3333, 1.0, 0.4726], ["N", 0.1667, 0.1667, 0.4726], ["N", 0.3333, 0.5, 0.4726], ["N", 0.5, 0.8333, 0.4726], ["N", 0.5, 0.3333, 0.4726], ["N", 0.6667, 0.6667, 0.4726], ["N", 0.8333, 1.0, 0.4726], ["N", 0.6667, 0.1667, 0.4726], ["N", 0.8333, 0.5, 0.4726], ["N", 0.0, 0.8333, 0.4726], ["N", 1.0, 0.3333, 0.4726], ["Ga", 0.1667, 0.6667, 0.431], ["Ga", 0.3333, 1.0, 0.431], ["Ga", 0.1667, 0.1667, 0.431], ["Ga", 0.3333, 0.5, 0.431], ["Ga", 0.5, 0.8333, 0.431], ["Ga", 0.5, 0.3333, 0.431], ["Ga", 0.6667, 0.6667, 0.431], ["Ga", 0.8333, 1.0, 0.431], ["Ga", 0.6667, 0.1667, 0.431], ["Ga", 0.8333, 0.5, 0.431], ["Ga", 0.0, 0.8333, 0.431], ["Ga", 1.0, 0.3333, 0.431], ["N", 0.0, 0.5, 0.4174], ["N", 0.1667, 0.8333, 0.4174], ["N", 0.0, 0.0, 0.4174], ["N", 0.1667, 0.3333, 0.4174], ["N", 0.3333, 0.6667, 0.4174], ["N", 0.3333, 0.1667, 0.4174], ["N", 0.5, 0.5, 0.4174], ["N", 0.6667, 0.8333, 0.4174], ["N", 0.5, 0.0, 0.4174], ["N", 0.6667, 0.3333, 0.4174], ["N", 0.8333, 0.6667, 0.4174], ["N", 0.8333, 0.1667, 0.4174], ["Ga", 0.0, 0.5, 0.3758], ["Ga", 0.1667, 0.8333, 0.3758], ["Ga", 0.0, 0.0, 0.3758], ["Ga", 0.1667, 0.3333, 0.3758], ["Ga", 0.3333, 0.6667, 0.3758], ["Ga", 0.3333, 0.1667, 0.3758], ["Ga", 0.5, 0.5, 0.3758], ["Ga", 0.6667, 0.8333, 0.3758], ["Ga", 0.5, 0.0, 0.3758], ["Ga", 0.6667, 0.3333, 0.3758], ["Ga", 0.8333, 0.6667, 0.3758], ["Ga", 0.8333, 0.1667, 0.3758], ["N", 0.1667, 0.6667, 0.3622], ["N", 0.3333, 1.0, 0.3622], ["N", 0.1667, 0.1667, 0.3622], ["N", 0.3333, 0.5, 0.3622], ["N", 0.5, 0.8333, 0.3622], ["N", 0.5, 0.3333, 0.3622], ["N", 0.6667, 0.6667, 0.3622], ["N", 0.8333, 1.0, 0.3622], ["N", 0.6667, 0.1667, 0.3622], ["N", 0.8333, 0.5, 0.3622], ["N", 0.0, 0.8333, 0.3622], ["N", 1.0, 0.3333, 0.3622], ["H", 0.3333, 1.0, 0.3405], ["H", 0.1667, 0.1667, 0.3405], ["H", 0.3333, 0.5, 0.3405], ["H", 0.5, 0.8333, 0.3405], ["H", 0.6667, 0.6667, 0.3405], ["H", 0.6667, 0.1667, 0.3405], ["H", 0.8333, 0.5, 0.3405], ["H", 0.0, 0.8333, 0.3405], ["H", 1.0, 0.3333, 0.3405], ["Ga", 0.9941, 0.4995, 0.9973], ["Ga", 0.1604, 0.8306, 0.0006], ["Ga", 0.9963, 0.9983, 0.0012], ["Ga", 0.1602, 0.3273, 0.0029], ["Ga", 0.3282, 0.6659, 0.0021], ["Ga", 0.3298, 0.1641, 0.9998], ["Ga", 0.4976, 0.4979, 0.0007], ["Ga", 0.6617, 0.8272, 0.9979], ["Ga", 0.5039, 0.9985, 0.9976], ["Ga", 0.6665, 0.3331, 0.001], ["Ga", 0.8286, 0.6656, 0.0016], ["Ga", 0.8352, 0.1653, 0.0015], ["N", 0.1606, 0.6646, 0.0134], ["N", 0.3356, 0.9977, 0.0121], ["N", 0.1649, 0.1635, 0.0149], ["N", 0.3307, 0.4975, 0.0141], ["N", 0.4987, 0.8323, 0.0126], ["N", 0.4971, 0.331, 0.0128], ["N", 0.6607, 0.6647, 0.014], ["N", 0.8263, 0.9933, 0.0135], ["N", 0.6651, 0.1646, 0.0134], ["N", 0.8306, 0.4996, 0.0143], ["N", 0.9947, 0.8315, 0.0146], ["N", 0.9977, 0.336, 0.0141], ["Ga", 0.1648, 0.6658, 0.055], ["Ga", 0.3344, 0.9996, 0.0544], ["Ga", 0.1667, 0.166, 0.0558], ["Ga", 0.3335, 0.4998, 0.0556], ["Ga", 0.5009, 0.8342, 0.0547], ["Ga", 0.4997, 0.333, 0.055], ["Ga", 0.666, 0.6671, 0.0553], ["Ga", 0.8321, 0.9985, 0.0551], ["Ga", 0.6661, 0.166, 0.055], ["Ga", 0.8338, 0.5, 0.0553], ["Ga", 0.9993, 0.8331, 0.0556], ["Ga", 0.9995, 0.3346, 0.0554], ["N", 0.0, 0.5, 0.0688], ["N", 0.1667, 0.8333, 0.0688], ["N", 0.0, 0.0, 0.0688], ["N", 0.1667, 0.3333, 0.0688], ["N", 0.3333, 0.6667, 0.0688], ["N", 0.3333, 0.1667, 0.0688], ["N", 0.5, 0.5, 0.0688], ["N", 0.6667, 0.8333, 0.0688], ["N", 0.5, 0.0, 0.0688], ["N", 0.6667, 0.3333, 0.0688], ["N", 0.8333, 0.6667, 0.0688], ["N", 0.8333, 0.1667, 0.0688], ["Ga", 0.0, 0.5, 0.1105], ["Ga", 0.1667, 0.8333, 0.1105], ["Ga", 0.0, 0.0, 0.1105], ["Ga", 0.1667, 0.3333, 0.1105], ["Ga", 0.3333, 0.6667, 0.1105], ["Ga", 0.3333, 0.1667, 0.1105], ["Ga", 0.5, 0.5, 0.1105], ["Ga", 0.6667, 0.8333, 0.1105], ["Ga", 0.5, 0.0, 0.1105], ["Ga", 0.6667, 0.3333, 0.1105], ["Ga", 0.8333, 0.6667, 0.1105], ["Ga", 0.8333, 0.1667, 0.1105], ["N", 0.1667, 0.6667, 0.1241], ["N", 0.3333, 1.0, 0.1241], ["N", 0.1667, 0.1667, 0.1241], ["N", 0.3333, 0.5, 0.1241], ["N", 0.5, 0.8333, 0.1241], ["N", 0.5, 0.3333, 0.1241], ["N", 0.6667, 0.6667, 0.1241], ["N", 0.8333, 1.0, 0.1241], ["N", 0.6667, 0.1667, 0.1241], ["N", 0.8333, 0.5, 0.1241], ["N", 0.0, 0.8333, 0.1241], ["N", 1.0, 0.3333, 0.1241], ["Ga", 0.1667, 0.6667, 0.1657], ["Ga", 0.3333, 1.0, 0.1657], ["Ga", 0.1667, 0.1667, 0.1657], ["Ga", 0.3333, 0.5, 0.1657], ["Ga", 0.5, 0.8333, 0.1657], ["Ga", 0.5, 0.3333, 0.1657], ["Ga", 0.6667, 0.6667, 0.1657], ["Ga", 0.8333, 1.0, 0.1657], ["Ga", 0.6667, 0.1667, 0.1657], ["Ga", 0.8333, 0.5, 0.1657], ["Ga", 0.0, 0.8333, 0.1657], ["Ga", 1.0, 0.3333, 0.1657], ["N", 0.0, 0.5, 0.1793], ["N", 0.1667, 0.8333, 0.1793], ["N", 0.0, 0.0, 0.1793], ["N", 0.1667, 0.3333, 0.1793], ["N", 0.3333, 0.6667, 0.1793], ["N", 0.3333, 0.1667, 0.1793], ["N", 0.5, 0.5, 0.1793], ["N", 0.6667, 0.8333, 0.1793], ["N", 0.5, 0.0, 0.1793], ["N", 0.6667, 0.3333, 0.1793], ["N", 0.8333, 0.6667, 0.1793], ["N", 0.8333, 0.1667, 0.1793], ["Ga", 0.0, 0.5, 0.2209], ["Ga", 0.1667, 0.8333, 0.2209], ["Ga", 0.0, 0.0, 0.2209], ["Ga", 0.1667, 0.3333, 0.2209], ["Ga", 0.3333, 0.6667, 0.2209], ["Ga", 0.3333, 0.1667, 0.2209], ["Ga", 0.5, 0.5, 0.2209], ["Ga", 0.6667, 0.8333, 0.2209], ["Ga", 0.5, 0.0, 0.2209], ["Ga", 0.6667, 0.3333, 0.2209], ["Ga", 0.8333, 0.6667, 0.2209], ["Ga", 0.8333, 0.1667, 0.2209], ["N", 0.1667, 0.6667, 0.2346], ["N", 0.3333, 1.0, 0.2346], ["N", 0.1667, 0.1667, 0.2346], ["N", 0.3333, 0.5, 0.2346], ["N", 0.5, 0.8333, 0.2346], ["N", 0.5, 0.3333, 0.2346], ["N", 0.6667, 0.6667, 0.2346], ["N", 0.8333, 1.0, 0.2346], ["N", 0.6667, 0.1667, 0.2346], ["N", 0.8333, 0.5, 0.2346], ["N", 0.0, 0.8333, 0.2346], ["N", 1.0, 0.3333, 0.2346], ["H", 0.3333, 1.0, 0.2563], ["H", 0.1667, 0.1667, 0.2563], ["H", 0.3333, 0.5, 0.2563], ["H", 0.5, 0.8333, 0.2563], ["H", 0.6667, 0.6667, 0.2563], ["H", 0.6667, 0.1667, 0.2563], ["H", 0.8333, 0.5, 0.2563], ["H", 0.0, 0.8333, 0.2563], ["H", 1.0, 0.3333, 0.2563], ["Ga", 0.1962, 0.0018, 0.7159], ["Ga", 0.8384, 0.6012, 0.7578], ["O", 0.5091, 0.4814, 0.7291], ["O", 0.6013, 0.1856, 0.7494], ["O", 0.7327, 0.227, 0.9089], ["O", 0.1135, 0.5167, 0.685], ["O", 0.6325, 0.8204, 0.6359], ["O", 0.2823, 0.9625, 0.9145], ["O", 0.126, 0.2965, 0.6386], ["O", 0.0027, 0.2449, 0.9119], ["O", 0.8134, 0.3551, 0.8048], ["O", 0.2921, 0.5085, 0.9096], ["O", 0.7353, 0.5348, 0.914], ["O", 0.0875, 0.4403, 0.7668], ["O", 0.6257, 0.8494, 0.8426], ["O", 0.6769, 0.0386, 0.6808], ["O", 0.6809, 0.3299, 0.9614], ["O", 0.189, 0.8688, 0.8104], ["Ga", 0.6032, 0.9007, 0.9323], ["Nb", 0.0043, 0.3435, 0.6638], ["Ga", 0.9378, 0.0941, 0.9372], ["O", 0.6795, 0.5066, 0.6773], ["Ga", 0.0383, 0.2588, 0.7337], ["O", 0.5841, 0.7141, 0.7885], ["Ga", 0.5621, 0.8568, 0.6907], ["O", 0.3441, 0.9702, 0.712], ["O", 0.5748, 0.6973, 0.687], ["O", 0.3272, 0.6436, 0.6373], ["O", 0.9731, 0.6969, 0.7845], ["O", 0.6698, 0.483, 0.7795], ["Ga", 0.4582, 0.8036, 0.7795], ["O", 0.5477, 0.2195, 0.6827], ["Ga", 0.5851, 0.198, 0.8538], ["O", 0.2229, 0.1539, 0.8207], ["Nb", 0.7216, 0.0448, 0.7534], ["Ga", 0.6586, 0.6041, 0.7061], ["Ga", 0.9763, 0.9571, 0.8785], ["O", 0.4025, 0.6913, 0.7457], ["O", 0.8325, 0.7788, 0.8801], ["Ga", 0.3447, 0.3483, 0.7142], ["O", 0.3394, 0.3238, 0.6763], ["O", 0.9758, 0.5104, 0.9589], ["O", 0.958, 0.9345, 0.8051], ["Ga", 0.1629, 0.8111, 0.771], ["O", 0.4629, 0.8276, 0.9043], ["O", 0.0646, 0.5205, 0.8233], ["O", 0.933, 0.3712, 0.8662], ["Ga", 0.8319, 0.5113, 0.6549], ["O", 0.6422, 0.7921, 0.9577], ["O", 0.3197, 0.6491, 0.9628], ["Ga", 0.0272, 0.1119, 0.8251], ["O", 0.3684, 0.5962, 0.8544], ["O", 0.8453, 0.1654, 0.9626], ["O", 0.869, 0.2276, 0.7475], ["O", 0.9979, 0.2313, 0.6938], ["Ga", 0.5004, 0.6523, 0.6493], ["O", 0.8362, 0.3559, 0.6759], ["Ga", 0.0507, 0.8468, 0.6544], ["O", 0.79, 0.6391, 0.9631], ["O", 0.2183, 0.3983, 0.7259], ["Ga", 0.4384, 0.6576, 0.8892], ["O", 0.121, 0.0056, 0.682], ["Ga", 0.7038, 0.1882, 0.9464], ["Ga", 0.1928, 0.1643, 0.6549], ["Ga", 0.8661, 0.4565, 0.8405], ["O", 0.5023, 0.4998, 0.6344], ["O", 0.8601, 0.5075, 0.729], ["O", 0.9417, 0.0876, 0.8607], ["Ga", 0.2734, 0.5199, 0.7569], ["O", 0.086, 0.9271, 0.8536], ["O", 0.8309, 0.965, 0.7505], ["Ga", 0.482, 0.1522, 0.7186], ["O", 0.0947, 0.9163, 0.7483], ["O", 0.3683, 0.7734, 0.688], ["O", 0.5806, 0.9316, 0.7281], ["O", 0.8823, 0.6869, 0.6369], ["Ga", 0.822, 0.5041, 0.9446], ["O", 0.3548, 0.1978, 0.6346], ["Ga", 0.2411, 0.6471, 0.8393], ["Nb", 0.3061, 0.4906, 0.947], ["Nb", 0.177, 0.9983, 0.9398], ["O", 0.745, 0.685, 0.7405], ["O", 0.1945, 0.8267, 0.6361], ["O", 0.0527, 0.0006, 0.6339], ["Nb", 0.5874, 0.2796, 0.7829], ["O", 0.0076, 0.016, 0.9626], ["O", 0.5825, 0.6365, 0.9031], ["Ga", 0.7096, 0.0143, 0.8259], ["O", 0.6698, 0.3551, 0.6348], ["Ga", 0.2144, 0.6953, 0.6609], ["O", 0.1635, 0.3313, 0.9633], ["O", 0.5962, 0.5785, 0.846], ["Ga", 0.3397, 0.8099, 0.7269], ["O", 0.5557, 0.0101, 0.9576], ["O", 0.7734, 0.0014, 0.9147], ["O", 0.058, 0.026, 0.9126], ["Ga", 0.2611, 0.2712, 0.7891], ["O", 0.127, 0.3101, 0.8139], ["O", 0.4149, 0.2492, 0.7773], ["Ga", 0.5656, 0.5719, 0.7654], ["O", 0.9987, 0.5043, 0.6361], ["O", 0.1302, 0.8459, 0.9628], ["O", 0.1523, 0.695, 0.7377], ["Ga", 0.3477, 0.8942, 0.887], ["Ga", 0.5084, 0.3534, 0.6567], ["O", 0.1025, 0.1737, 0.7621], ["O", 0.0541, 0.7118, 0.6805], ["Ga", 0.0232, 0.59, 0.7106], ["Ga", 0.9884, 0.9782, 0.767], ["O", 0.6201, 0.9829, 0.7884], ["Nb", 0.7205, 0.5934, 0.8728], ["O", 0.8414, 0.2075, 0.6362], ["O", 0.6889, 0.3884, 0.8601], ["O", 0.403, 0.055, 0.8624], ["Nb", 0.8641, 0.207, 0.8859], ["O", 0.3323, 0.1847, 0.7256], ["O", 0.5351, 0.1765, 0.8158], ["O", 0.3676, 0.4569, 0.7794], ["O", 0.5391, 0.0551, 0.6332], ["O", 0.6983, 0.1203, 0.8555], ["Ga", 0.9979, 0.7936, 0.8216], ["Ga", 0.2623, 0.0198, 0.8354], ["Nb", 0.9925, 0.3558, 0.8], ["O", 0.2232, 0.7504, 0.8663], ["O", 0.353, 0.6913, 0.808], ["O", 0.3558, 0.8866, 0.7653], ["O", 0.482, 0.5019, 0.9595], ["O", 0.8827, 0.6317, 0.8437], ["Ga", 0.6528, 0.6352, 0.9388], ["Ga", 0.5184, 0.6787, 0.8264], ["O", 0.8773, 0.1394, 0.8073], ["Nb", 0.6674, 0.1714, 0.6595], ["O", 0.3093, 0.1503, 0.9606]]}, "structure_after_r2scan": {"lattice_angstrom": [[9.567, 5.524, 0.0], [-9.567, 5.524, 0.0], [0.0, 0.0, 47.019]], "sites_fractional": [["Ga", 0.0102, 0.5034, 0.5961], ["Ga", 0.1723, 0.8329, 0.599], ["Ga", 0.0069, 0.0, 0.5966], ["Ga", 0.1644, 0.3301, 0.5989], ["Ga", 0.3393, 0.6686, 0.5971], ["Ga", 0.338, 0.1707, 0.5967], ["Ga", 0.5029, 0.5016, 0.5955], ["Ga", 0.6723, 0.8383, 0.5969], ["Ga", 0.5062, 0.0069, 0.596], ["Ga", 0.6695, 0.3392, 0.5965], ["Ga", 0.8392, 0.6701, 0.5965], ["Ga", 0.838, 0.1735, 0.597], ["N", 0.1751, 0.6718, 0.5832], ["N", 0.3351, 0.0014, 0.5842], ["N", 0.1707, 0.17, 0.5832], ["N", 0.3319, 0.498, 0.584], ["N", 0.5036, 0.838, 0.5832], ["N", 0.5035, 0.3362, 0.5823], ["N", 0.6716, 0.6693, 0.5829], ["N", 0.8406, 0.0062, 0.5843], ["N", 0.6728, 0.1736, 0.5826], ["N", 0.8406, 0.5023, 0.5837], ["N", 0.0074, 0.834, 0.583], ["N", 0.0047, 0.3347, 0.5827], ["Ga", 0.1682, 0.6681, 0.5418], ["Ga", 0.3328, 0.9997, 0.5422], ["Ga", 0.1672, 0.1678, 0.5419], ["Ga", 0.3321, 0.499, 0.5421], ["Ga", 0.5003, 0.8339, 0.5418], ["Ga", 0.5004, 0.3335, 0.5413], ["Ga", 0.6677, 0.6672, 0.5416], ["Ga", 0.8345, 0.0012, 0.5422], ["Ga", 0.6679, 0.1679, 0.5414], ["Ga", 0.8344, 0.5002, 0.5419], ["Ga", 0.0015, 0.8334, 0.5418], ["Ga", 0.0009, 0.3332, 0.5416], ["N", 0.0, 0.5, 0.5279], ["N", 0.1667, 0.8333, 0.5279], ["N", 0.0, 0.0, 0.5279], ["N", 0.1667, 0.3333, 0.5279], ["N", 0.3333, 0.6667, 0.5279], ["N", 0.3333, 0.1667, 0.5279], ["N", 0.5, 0.5, 0.5279], ["N", 0.6667, 0.8333, 0.5279], ["N", 0.5, 0.0, 0.5279], ["N", 0.6667, 0.3333, 0.5279], ["N", 0.8333, 0.6667, 0.5279], ["N", 0.8333, 0.1667, 0.5279], ["Ga", 0.0, 0.5, 0.4863], ["Ga", 0.1667, 0.8333, 0.4863], ["Ga", 0.0, 0.0, 0.4863], ["Ga", 0.1667, 0.3333, 0.4863], ["Ga", 0.3333, 0.6667, 0.4863], ["Ga", 0.3333, 0.1667, 0.4863], ["Ga", 0.5, 0.5, 0.4863], ["Ga", 0.6667, 0.8333, 0.4863], ["Ga", 0.5, 0.0, 0.4863], ["Ga", 0.6667, 0.3333, 0.4863], ["Ga", 0.8333, 0.6667, 0.4863], ["Ga", 0.8333, 0.1667, 0.4863], ["N", 0.1667, 0.6667, 0.4726], ["N", 0.3333, 1.0, 0.4726], ["N", 0.1667, 0.1667, 0.4726], ["N", 0.3333, 0.5, 0.4726], ["N", 0.5, 0.8333, 0.4726], ["N", 0.5, 0.3333, 0.4726], ["N", 0.6667, 0.6667, 0.4726], ["N", 0.8333, 1.0, 0.4726], ["N", 0.6667, 0.1667, 0.4726], ["N", 0.8333, 0.5, 0.4726], ["N", 0.0, 0.8333, 0.4726], ["N", 1.0, 0.3333, 0.4726], ["Ga", 0.1667, 0.6667, 0.431], ["Ga", 0.3333, 1.0, 0.431], ["Ga", 0.1667, 0.1667, 0.431], ["Ga", 0.3333, 0.5, 0.431], ["Ga", 0.5, 0.8333, 0.431], ["Ga", 0.5, 0.3333, 0.431], ["Ga", 0.6667, 0.6667, 0.431], ["Ga", 0.8333, 1.0, 0.431], ["Ga", 0.6667, 0.1667, 0.431], ["Ga", 0.8333, 0.5, 0.431], ["Ga", 0.0, 0.8333, 0.431], ["Ga", 1.0, 0.3333, 0.431], ["N", 0.0, 0.5, 0.4174], ["N", 0.1667, 0.8333, 0.4174], ["N", 0.0, 0.0, 0.4174], ["N", 0.1667, 0.3333, 0.4174], ["N", 0.3333, 0.6667, 0.4174], ["N", 0.3333, 0.1667, 0.4174], ["N", 0.5, 0.5, 0.4174], ["N", 0.6667, 0.8333, 0.4174], ["N", 0.5, 0.0, 0.4174], ["N", 0.6667, 0.3333, 0.4174], ["N", 0.8333, 0.6667, 0.4174], ["N", 0.8333, 0.1667, 0.4174], ["Ga", 0.0, 0.5, 0.3758], ["Ga", 0.1667, 0.8333, 0.3758], ["Ga", 0.0, 0.0, 0.3758], ["Ga", 0.1667, 0.3333, 0.3758], ["Ga", 0.3333, 0.6667, 0.3758], ["Ga", 0.3333, 0.1667, 0.3758], ["Ga", 0.5, 0.5, 0.3758], ["Ga", 0.6667, 0.8333, 0.3758], ["Ga", 0.5, 0.0, 0.3758], ["Ga", 0.6667, 0.3333, 0.3758], ["Ga", 0.8333, 0.6667, 0.3758], ["Ga", 0.8333, 0.1667, 0.3758], ["N", 0.1667, 0.6667, 0.3622], ["N", 0.3333, 1.0, 0.3622], ["N", 0.1667, 0.1667, 0.3622], ["N", 0.3333, 0.5, 0.3622], ["N", 0.5, 0.8333, 0.3622], ["N", 0.5, 0.3333, 0.3622], ["N", 0.6667, 0.6667, 0.3622], ["N", 0.8333, 1.0, 0.3622], ["N", 0.6667, 0.1667, 0.3622], ["N", 0.8333, 0.5, 0.3622], ["N", 0.0, 0.8333, 0.3622], ["N", 1.0, 0.3333, 0.3622], ["H", 0.3333, 1.0, 0.3405], ["H", 0.1667, 0.1667, 0.3405], ["H", 0.3333, 0.5, 0.3405], ["H", 0.5, 0.8333, 0.3405], ["H", 0.6667, 0.6667, 0.3405], ["H", 0.6667, 0.1667, 0.3405], ["H", 0.8333, 0.5, 0.3405], ["H", 0.0, 0.8333, 0.3405], ["H", 1.0, 0.3333, 0.3405], ["Ga", 0.9924, 0.4989, 0.9971], ["Ga", 0.1583, 0.8298, 0.0006], ["Ga", 0.9945, 0.9974, 0.0012], ["Ga", 0.1599, 0.3277, 0.002], ["Ga", 0.3268, 0.6645, 0.0013], ["Ga", 0.3275, 0.162, 0.999], ["Ga", 0.4959, 0.4973, 1.0], ["Ga", 0.6601, 0.8267, 0.9975], ["Ga", 0.502, 0.9973, 0.9973], ["Ga", 0.6648, 0.332, 0.0008], ["Ga", 0.827, 0.6653, 0.0013], ["Ga", 0.8337, 0.1646, 0.0012], ["N", 0.1598, 0.6636, 0.0131], ["N", 0.3339, 0.9967, 0.012], ["N", 0.164, 0.1636, 0.0144], ["N", 0.3299, 0.4973, 0.0139], ["N", 0.4971, 0.8312, 0.0124], ["N", 0.495, 0.3299, 0.0124], ["N", 0.6589, 0.6641, 0.0137], ["N", 0.8247, 0.9929, 0.0135], ["N", 0.6636, 0.1637, 0.0133], ["N", 0.829, 0.4991, 0.0141], ["N", 0.9929, 0.8307, 0.0148], ["N", 0.997, 0.3353, 0.0137], ["Ga", 0.1648, 0.6657, 0.0548], ["Ga", 0.3342, 0.9996, 0.0543], ["Ga", 0.1667, 0.1662, 0.0555], ["Ga", 0.3333, 0.4997, 0.0554], ["Ga", 0.5005, 0.8339, 0.0545], ["Ga", 0.4992, 0.3329, 0.0548], ["Ga", 0.6657, 0.667, 0.0551], ["Ga", 0.8317, 0.9984, 0.055], ["Ga", 0.6658, 0.1659, 0.0549], ["Ga", 0.8336, 0.5001, 0.0552], ["Ga", 0.9989, 0.833, 0.0557], ["Ga", 0.9996, 0.3346, 0.0551], ["N", 0.0, 0.5, 0.0688], ["N", 0.1667, 0.8333, 0.0688], ["N", 0.0, 0.0, 0.0688], ["N", 0.1667, 0.3333, 0.0688], ["N", 0.3333, 0.6667, 0.0688], ["N", 0.3333, 0.1667, 0.0688], ["N", 0.5, 0.5, 0.0688], ["N", 0.6667, 0.8333, 0.0688], ["N", 0.5, 0.0, 0.0688], ["N", 0.6667, 0.3333, 0.0688], ["N", 0.8333, 0.6667, 0.0688], ["N", 0.8333, 0.1667, 0.0688], ["Ga", 0.0, 0.5, 0.1105], ["Ga", 0.1667, 0.8333, 0.1105], ["Ga", 0.0, 0.0, 0.1105], ["Ga", 0.1667, 0.3333, 0.1105], ["Ga", 0.3333, 0.6667, 0.1105], ["Ga", 0.3333, 0.1667, 0.1105], ["Ga", 0.5, 0.5, 0.1105], ["Ga", 0.6667, 0.8333, 0.1105], ["Ga", 0.5, 0.0, 0.1105], ["Ga", 0.6667, 0.3333, 0.1105], ["Ga", 0.8333, 0.6667, 0.1105], ["Ga", 0.8333, 0.1667, 0.1105], ["N", 0.1667, 0.6667, 0.1241], ["N", 0.3333, 1.0, 0.1241], ["N", 0.1667, 0.1667, 0.1241], ["N", 0.3333, 0.5, 0.1241], ["N", 0.5, 0.8333, 0.1241], ["N", 0.5, 0.3333, 0.1241], ["N", 0.6667, 0.6667, 0.1241], ["N", 0.8333, 1.0, 0.1241], ["N", 0.6667, 0.1667, 0.1241], ["N", 0.8333, 0.5, 0.1241], ["N", 0.0, 0.8333, 0.1241], ["N", 1.0, 0.3333, 0.1241], ["Ga", 0.1667, 0.6667, 0.1657], ["Ga", 0.3333, 1.0, 0.1657], ["Ga", 0.1667, 0.1667, 0.1657], ["Ga", 0.3333, 0.5, 0.1657], ["Ga", 0.5, 0.8333, 0.1657], ["Ga", 0.5, 0.3333, 0.1657], ["Ga", 0.6667, 0.6667, 0.1657], ["Ga", 0.8333, 1.0, 0.1657], ["Ga", 0.6667, 0.1667, 0.1657], ["Ga", 0.8333, 0.5, 0.1657], ["Ga", 0.0, 0.8333, 0.1657], ["Ga", 1.0, 0.3333, 0.1657], ["N", 0.0, 0.5, 0.1793], ["N", 0.1667, 0.8333, 0.1793], ["N", 0.0, 0.0, 0.1793], ["N", 0.1667, 0.3333, 0.1793], ["N", 0.3333, 0.6667, 0.1793], ["N", 0.3333, 0.1667, 0.1793], ["N", 0.5, 0.5, 0.1793], ["N", 0.6667, 0.8333, 0.1793], ["N", 0.5, 0.0, 0.1793], ["N", 0.6667, 0.3333, 0.1793], ["N", 0.8333, 0.6667, 0.1793], ["N", 0.8333, 0.1667, 0.1793], ["Ga", 0.0, 0.5, 0.2209], ["Ga", 0.1667, 0.8333, 0.2209], ["Ga", 0.0, 0.0, 0.2209], ["Ga", 0.1667, 0.3333, 0.2209], ["Ga", 0.3333, 0.6667, 0.2209], ["Ga", 0.3333, 0.1667, 0.2209], ["Ga", 0.5, 0.5, 0.2209], ["Ga", 0.6667, 0.8333, 0.2209], ["Ga", 0.5, 0.0, 0.2209], ["Ga", 0.6667, 0.3333, 0.2209], ["Ga", 0.8333, 0.6667, 0.2209], ["Ga", 0.8333, 0.1667, 0.2209], ["N", 0.1667, 0.6667, 0.2346], ["N", 0.3333, 1.0, 0.2346], ["N", 0.1667, 0.1667, 0.2346], ["N", 0.3333, 0.5, 0.2346], ["N", 0.5, 0.8333, 0.2346], ["N", 0.5, 0.3333, 0.2346], ["N", 0.6667, 0.6667, 0.2346], ["N", 0.8333, 1.0, 0.2346], ["N", 0.6667, 0.1667, 0.2346], ["N", 0.8333, 0.5, 0.2346], ["N", 0.0, 0.8333, 0.2346], ["N", 1.0, 0.3333, 0.2346], ["H", 0.3333, 1.0, 0.2563], ["H", 0.1667, 0.1667, 0.2563], ["H", 0.3333, 0.5, 0.2563], ["H", 0.5, 0.8333, 0.2563], ["H", 0.6667, 0.6667, 0.2563], ["H", 0.6667, 0.1667, 0.2563], ["H", 0.8333, 0.5, 0.2563], ["H", 0.0, 0.8333, 0.2563], ["H", 1.0, 0.3333, 0.2563], ["Ga", 0.1976, 0.0136, 0.717], ["Ga", 0.8334, 0.5981, 0.76], ["O", 0.5051, 0.4931, 0.7307], ["O", 0.5982, 0.1938, 0.7522], ["O", 0.7248, 0.2241, 0.9087], ["O", 0.1115, 0.5475, 0.6848], ["O", 0.6655, 0.834, 0.635], ["O", 0.2578, 0.9399, 0.9136], ["O", 0.1184, 0.2866, 0.6392], ["O", 0.9969, 0.2406, 0.9121], ["O", 0.7885, 0.3405, 0.8057], ["O", 0.2879, 0.5082, 0.9075], ["O", 0.7333, 0.5347, 0.9139], ["O", 0.0783, 0.4438, 0.7659], ["O", 0.6239, 0.843, 0.8453], ["O", 0.6774, 0.053, 0.6809], ["O", 0.678, 0.327, 0.9612], ["O", 0.1927, 0.8824, 0.8101], ["Ga", 0.5938, 0.8957, 0.9314], ["Nb", 0.0054, 0.3605, 0.6619], ["Ga", 0.931, 0.0874, 0.9368], ["O", 0.6511, 0.5083, 0.6801], ["Ga", 0.0433, 0.2906, 0.7353], ["O", 0.5716, 0.7138, 0.7901], ["Ga", 0.5684, 0.8755, 0.6943], ["O", 0.3446, 0.9803, 0.7118], ["O", 0.5928, 0.7242, 0.6882], ["O", 0.3607, 0.6695, 0.637], ["O", 0.9714, 0.7022, 0.7858], ["O", 0.6625, 0.4842, 0.7817], ["Ga", 0.4405, 0.8089, 0.7804], ["O", 0.5511, 0.2286, 0.6846], ["Ga", 0.5784, 0.1964, 0.8554], ["O", 0.2194, 0.1641, 0.8209], ["Nb", 0.7225, 0.0472, 0.7595], ["Ga", 0.6553, 0.6198, 0.7091], ["Ga", 0.9757, 0.9578, 0.8778], ["O", 0.3999, 0.7037, 0.7461], ["O", 0.83, 0.7796, 0.8795], ["Ga", 0.3409, 0.359, 0.7156], ["O", 0.3289, 0.324, 0.6777], ["O", 0.9712, 0.5075, 0.9588], ["O", 0.9563, 0.939, 0.8057], ["Ga", 0.1578, 0.8188, 0.7711], ["O", 0.4535, 0.823, 0.9032], ["O", 0.0401, 0.5044, 0.8216], ["O", 0.9305, 0.3703, 0.8674], ["Ga", 0.8095, 0.5337, 0.6614], ["O", 0.6377, 0.791, 0.9573], ["O", 0.318, 0.646, 0.9619], ["Ga", 0.0243, 0.1134, 0.8253], ["O", 0.3688, 0.6021, 0.8501], ["O", 0.841, 0.162, 0.9623], ["O", 0.869, 0.2328, 0.754], ["O", 0.0001, 0.2678, 0.6961], ["Ga", 0.5302, 0.6746, 0.6499], ["O", 0.8411, 0.3829, 0.6726], ["Ga", 0.032, 0.8384, 0.6567], ["O", 0.784, 0.6357, 0.9629], ["O", 0.2279, 0.4198, 0.7294], ["Ga", 0.4333, 0.6568, 0.8866], ["O", 0.1157, 0.005, 0.6831], ["Ga", 0.6998, 0.1845, 0.946], ["Ga", 0.1839, 0.1608, 0.6557], ["Ga", 0.8653, 0.4549, 0.8408], ["O", 0.5029, 0.5088, 0.6349], ["O", 0.8575, 0.4968, 0.7332], ["O", 0.9335, 0.0854, 0.8601], ["Ga", 0.2725, 0.5399, 0.7633], ["O", 0.0918, 0.9353, 0.8535], ["O", 0.8244, 0.9636, 0.7528], ["Ga", 0.4827, 0.16, 0.7205], ["O", 0.095, 0.9281, 0.7492], ["O", 0.3758, 0.7853, 0.6888], ["O", 0.5932, 0.954, 0.7309], ["O", 0.8727, 0.6806, 0.635], ["Ga", 0.8174, 0.5018, 0.9447], ["O", 0.3479, 0.2012, 0.6353], ["Ga", 0.2245, 0.6306, 0.8351], ["Nb", 0.3045, 0.49, 0.9451], ["Nb", 0.1667, 0.9883, 0.9396], ["O", 0.7449, 0.6881, 0.7434], ["O", 0.1773, 0.8107, 0.64], ["O", 0.05, 0.9932, 0.6342], ["Nb", 0.5793, 0.2808, 0.7855], ["O", 0.0009, 0.0104, 0.9627], ["O", 0.5764, 0.6361, 0.9025], ["Ga", 0.6984, 0.0059, 0.8278], ["O", 0.6584, 0.3621, 0.6361], ["Ga", 0.235, 0.6938, 0.6595], ["O", 0.1647, 0.333, 0.9624], ["O", 0.5932, 0.5664, 0.8468], ["Ga", 0.3314, 0.8149, 0.7269], ["O", 0.5505, 0.007, 0.9573], ["O", 0.7654, 0.9983, 0.9145], ["O", 0.0491, 0.0218, 0.9127], ["Ga", 0.255, 0.2727, 0.7881], ["O", 0.1003, 0.3035, 0.8132], ["O", 0.41, 0.253, 0.7776], ["Ga", 0.5587, 0.5711, 0.7673], ["O", 0.0667, 0.5101, 0.6336], ["O", 0.1191, 0.8375, 0.9631], ["O", 0.1423, 0.7132, 0.7356], ["Ga", 0.3321, 0.8826, 0.8854], ["Ga", 0.4949, 0.3569, 0.6574], ["O", 0.0995, 0.1819, 0.7618], ["O", 0.9551, 0.6885, 0.6841], ["Ga", 0.0076, 0.596, 0.7107], ["Ga", 0.9879, 0.9867, 0.7676], ["O", 0.5965, 0.9749, 0.7923], ["Nb", 0.7246, 0.5925, 0.8733], ["O", 0.8413, 0.2228, 0.6359], ["O", 0.6902, 0.3879, 0.8608], ["O", 0.397, 0.0526, 0.8648], ["Nb", 0.8594, 0.205, 0.8861], ["O", 0.3339, 0.1956, 0.7266], ["O", 0.4999, 0.1733, 0.8192], ["O", 0.3641, 0.4605, 0.7823], ["O", 0.5383, 0.0645, 0.6336], ["O", 0.6926, 0.1196, 0.8556], ["Ga", 0.0034, 0.8006, 0.8226], ["Ga", 0.2754, 0.0377, 0.8339], ["Nb", 0.965, 0.3382, 0.7965], ["O", 0.2199, 0.7393, 0.863], ["O", 0.2934, 0.6642, 0.7987], ["O", 0.3491, 0.8981, 0.7645], ["O", 0.4784, 0.5004, 0.9589], ["O", 0.8836, 0.6328, 0.8445], ["Ga", 0.6485, 0.6357, 0.9383], ["Ga", 0.5347, 0.675, 0.8279], ["O", 0.8515, 0.1224, 0.8042], ["Nb", 0.6646, 0.1846, 0.6597], ["O", 0.3036, 0.1399, 0.9599]]}, "definitions": "The barrier for holes is the channel's valence edge less the insulator's, and that for electrons is the insulator's conduction edge less the channel's. By our own rule, the glass's valence edge passes over one filled level for every 20 anions, which in oxides usually puts it 0.2 to 0.7 eV under the highest, and with nitrogen can put it further. Its conduction edge passes over up to as many empty levels that are spread over fewer than ten atoms.", "run_times": ["r²SCAN and HSE06 on the channel's crystal (4 atoms): 11 s on 16 vCPUs (Intel Xeon).", "melt, quench and vibrations of the glass with PET-MAD, 6 runs (119 atoms): 2,538 to 2,994 s each on 4 vCPUs (AMD EPYC).", "r²SCAN relaxation of the glass in the DFT code, 6 runs (119 atoms): 226 to 784 s each on 16 vCPUs (AMD EPYC).", "levels of the glass in the DFT code, once with HSE06 and twice with dielectric-dependent PBE0, 6 runs (119 atoms): 378 to 863 s each on 16 vCPUs (AMD EPYC, Intel Xeon).", "melt and quench of the insulator on the channel with PET-MAD, 10 runs (301 atoms): 961 to 3,075 s each on 16 vCPUs (AMD EPYC, Intel Xeon).", "r²SCAN relaxation of the stack in the DFT code, 10 runs (391 atoms): 433 to 1,343 s each on 16 vCPUs (AMD EPYC, Intel Xeon)."]}